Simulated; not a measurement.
{"formula": "BaIn2O4", "space_group": "P2_1/c", "property": "point defect", "of": {"defect": "interstitial H"}, "method": {"name": "r²SCAN supercell at one k-point, searched from several starting structures in PBEsol, corrected for its size, and set against HSE06's band edges, with the energies of the states that are stable or nearly so from a larger supercell of 224 atoms", "program": "VASP 6.6.1, with our DFT code for the band edges and the permittivity, and pydefect 0.10.1 for the correction", "known_error": "Hydrogen's levels were 0.07 eV from measured ones on average in eight semiconductors; formation energies were 0.5 eV off for Schottky and Frenkel pairs, nearly all in halides, and a like calculation of neutral oxygen vacancies was 0.8 eV off; those tests had no larger supercell."}, "notes": ["Charges from +1 to −1 were calculated, in a supercell of 112 atoms whose images lie 11.7 Å apart. There, at one mean-value k-point, away from Γ, VASP relaxed 47 defect structures with PBEsol, and then, with r²SCAN, the best at each charge that the defect held. A relaxation stops, often at its first step in the second functional, once it is predicted to gain under 4 meV more in the first or 8 meV in the second, and that gain is counted. One that runs out of steps may have up to 50 meV left. The size correction (after Kumagai and Oba) uses a static permittivity of 16 to 33 by axis.", "Only its likeliest places were calculated, so a lower one may have been missed. Only the nearest neighbours are listed, so longer bonds may be left out. HSE06 often makes so wide a gap too narrow, by a few tenths of an eV or, in the widest, by over 2 eV, so levels may lie further from one edge or both than is given, and one just inside the true gap may be missed. The edges' error also passes into the formation energies of charged states, and of those with a shallow or localised carrier.", "The remaining notes are on the crystal's structure and ground state.", "The gap of an oxide of Zn, Cd, In or tetravalent Sn in r²SCAN is often half the real one."], "caution": "The crystal's structure or ground state is in some doubt; see the notes after the results.", "values": {"host_band_gap_eV": 2.71, "stable_charges": [1, 0], "transition_levels": [{"charges": "+1/0", "above_valence_band_eV": 2.7, "below_conduction_band_eV": 0.01, "kind": "shallow donor"}], "formation_energy_with_fermi_level_at_valence_band_top_eV": {"+1": -1.7, "0": 1.0, "-1": 4.41}, "formation_energy_with_fermi_level_in_mid_gap_eV": -0.35, "growth_for_these_energies": {"favours_the_defect": "most", "chemical_potentials_from_elements_at_0_K_eV": {"H": -0.71}, "in_equilibrium_with": ["H₂ gas at 1000 K and 1 bar"]}}, "structure": {"cell": {"a": 10.424, "b": 5.847, "c": 14.478, "beta": 110.06}, "sites": [["Ba", "4e", 0.0799, 0.2438, 0.4384], ["Ba", "4e", 0.2461, 0.7436, 0.3092], ["In", "4e", 0.0821, 0.2433, 0.1864], ["In", "4e", 0.2729, 0.7496, 0.5701], ["In", "4e", 0.3784, 0.2457, 0.6929], ["In", "4e", 0.4445, 0.2462, 0.4462], ["O", "4e", 0.0089, 0.0175, 0.2677], ["O", "4e", 0.0914, 0.6948, 0.4463], ["O", "4e", 0.1881, 0.0419, 0.6149], ["O", "4e", 0.2155, 0.5069, 0.6543], ["O", "4e", 0.2833, 0.2025, 0.8168], ["O", "4e", 0.367, 0.5755, 0.9803], ["O", "4e", 0.419, 0.0523, 0.065], ["O", "4e", 0.4614, 0.5958, 0.1917]], "relaxed_in": "r²SCAN", "starting_structure": "a calculated one from the Materials Project"}, "ground_state": {"method": "r²SCAN", "program": "our DFT code", "energy_above_hull_meV_per_atom": 20, "magnetic_order": "none"}, "notes_on_the_results": {"notes": ["Aligned by the mean electrostatic potential, HSE06's valence-band top lies 0.72 eV below r²SCAN's, and its conduction-band bottom 0.16 eV above r²SCAN's, whose gap is 1.83 eV with the supercell's settings. Unless it is said below, a deep level stays put while those edges move, so its depth changes by that edge's shift.", "With r²SCAN, VASP also relaxed the states that are stable or nearly so in a larger supercell, of 224 atoms whose images lie 14.7 Å apart, and corrected them likewise. That changed their energies by +0.02 eV at +1. The results include those changes, while the structures and any other state's energy are the first cell's. Counting from the valence-band top, the first cell alone gave (+1/0) shallow, under 0.01 eV from the conduction-band bottom by a hydrogen-like model.", "The level (+1/0) is shallow: no deeper state of its electron was found by a search that began in PBEsol, and a hydrogen-like model with a calculated band mass of 0.29 free-electron masses binds it by under 0.01 eV. No negative state was found to be stable in the gap (though the crossing (+1/−1) lies only 0.35 eV inside the conduction band).", "At a charge of +1, it has 1 O at 0.98 Å.", "At a charge of −1 it or the atoms near it can rearrange, but the best such structure that was found misses being stable by 0.71 eV where it comes nearest: it has 1 In at 1.77 Å and 1 Ba at 2.58 Å, and one O atom has moved 0.9 Å away from it.", "H₂ is taken as no richer than at 1000 K and 1 bar, and all else is at 0 K. Steam and hydrogen's other gaseous compounds are counted only as solids at 0 K, so in a crystal that hydrogen reduces easily the true formation energy is higher. With the Fermi level less than 1.70 eV above the valence-band top its energy is below zero, so it would form until it had pushed the Fermi level back.", "The remaining notes are on the crystal's structure and ground state.", "The crystal lies 20 meV per atom above another structure of this formula, one from OQMD in space group P2_1/m."]}, "run_times": {"this_property": ["Our DFT code, r²SCAN single point (56 atoms, 12 k-points): 59 s on 4 vCPUs (Intel Xeon Platinum 8124M).", "Our DFT code, HSE06 single point with band energies (56 atoms, 12 k-points, bands at 7 k-points): 13 min on 32 vCPUs (Intel Xeon).", "Our DFT code, r²SCAN single point with band energies (56 atoms, 30 k-points, bands at 4 k-points): 38 s on 4 vCPUs (Intel Xeon 6975P-C).", "Our DFT code, r²SCAN DFPT Γ-point phonons, permittivity and Born charges with their ground state (56 atoms, 18 k-points, further k-points of its own for the field's response): 10 min on 16 vCPUs (AMD EPYC).", "pydefect, finite-size charge corrections, 46 runs: 2 to 4 s each on 4 vCPUs, summing to 2.0 min.", "Its runs, timed or not, include those on the perfect crystal, and any on an element, but not those behind its hull of competing phases."]}}